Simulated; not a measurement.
{"formula": "HfTe2", "space_group": "P-3m1", "property": "orbital make-up of the electronic states", "method": {"name": "r²SCAN+rVV10, with Löwdin's projections of the states", "program": "our DFT code", "known_error": "In our tests on 61 crystals, our DFT code and VASP agreed within 0.05 eV on a centre and 1 point on a share nine times in ten, but another choice of orbitals often changes a share by 10 to 60% of itself, and typically moves a centre by 0.1 eV, or by 0.3 for an early metal's d and 0.7 for a metal's p."}, "notes": ["Our DFT code projects the states on free atoms' orbitals, made orthogonal by Löwdin's method, and our own script averages over energy, so counts and shares are approximate.", "A shell's centre is the mean energy of the middle 80% of its filled states, over all its element's atoms, and its marks are the means around their 10% and 90% points. Its count includes its share of the bonds, so a formally empty shell has one too.", "Energies are from the Fermi level, and states are counted down to −17 eV. A shell may have gaps between its marks, so its centre is a mean and needn't be a level. Weight in a distant band can pull a mark far out, and the centre too.", "Densities of states are of both spins, and are converged to about 5%, except beside narrow peaks and in dips. Those at the Fermi level are averaged over about 0.1 eV, so beside a steep edge they take in its tail.", "The rest of the states lies in shells that aren't named, such as most elements' outer s, or in no orbital, as between the atoms. Most metals' empty p shells aren't projected on, so their neighbours' counts and shares take in part of that weight.", "These states are calculated without spin–orbit coupling, which would split Hf 5d and Te 5p."], "structure": {"cell": {"a": 3.977, "c": 6.757}, "sites": [["Hf", "1a", 0, 0, 0], ["Te", "2d", "1/3", "2/3", 0.258]], "relaxed_in": "r²SCAN+rVV10", "starting_structure": "a calculated one from the Materials Project"}, "values": {"filled_shells": {"Hf 5d": {"electrons_per_atom": 2.8, "centre_eV": null, "lower_mark_eV": null, "upper_mark_eV": -1.6}, "Te 5s": {"electrons_per_atom": 1.8, "centre_eV": -11.3, "lower_mark_eV": -12.0, "upper_mark_eV": -8.2}, "Te 5p": {"electrons_per_atom": 4.4, "centre_eV": -2.88, "lower_mark_eV": -4.7, "upper_mark_eV": -1.3}}, "states_at_the_fermi_level_per_eV_per_atom": 0.12, "mean_states_per_eV_per_atom_in_ranges_from_the_fermi_level": {"−1.5 to 0 eV": 0.32, "−0.3 to 0 eV": 0.089, "0 to 0.3 eV": 0.23, "0 to 1.5 eV": 0.47}, "shares_at_the_fermi_level_percent": {"Hf 5d": 56, "Te 5p": 39, "Te 5s": 1, "the rest": 4}, "states_at_the_fermi_level_per_eV_per_atom_of_its_element": {"Hf 5d": 0.21, "Te 5s": 0.002, "Te 5p": 0.072}}, "ground_state": {"method": "r²SCAN+rVV10", "program": "our DFT code", "energy_above_hull_meV_per_atom": 0, "magnetic_order": "none"}, "notes_on_the_results": {"notes": ["Part of Hf 5d lies far down, among the s bands, which pull its lower mark down to −8.9 eV, and can pull its centre too, which comes out at −3.30 eV, so neither is given as a value.", "Within 1.5 eV of the Fermi level the density of states, per eV and atom and averaged over about 0.1 eV, is highest (0.91) at the lower end of that range. Within 1.5 eV of the Fermi level it is lowest (0.076) at −0.10 eV.", "The remaining notes are on the crystal's structure and ground state.", "Spin–orbit coupling takes the ground state's density of states at the Fermi level from 0.12 to 0.21 per eV per atom."]}, "run_times": {"this_property": ["Our DFT code, r²SCAN+rVV10 single point with density of states (3 atoms, 600 k-points, 3,610-point k-mesh for the density of states): 17 s on 4 vCPUs (AMD EPYC)."]}}